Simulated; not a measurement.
{"formula": "Ba5SiO4Br6", "space_group": "C2/c", "property": "surface energy and band edges", "of": {"face": "(1 1 0)", "terminations": ["Br, with Br at 0.13 Å and Ba at 0.67 Å beneath it as cut", "Br, with Ba at 0.54 Å, Br at 1.11 Å and Ba at 1.54 Å beneath it as cut"]}, "method": {"name": "r²SCAN+rVV10 on a slab", "program": "dft"}, "notes": ["The cut parts a slightly buckled plane of atoms, and a face that ends in the whole plane can have very different values.", "The cut breaks 15.8 Ba–Br (3.23 to 3.74 Å) bonds per nm², for the two new faces together.", "The slab's two sides differ, so its energy and stress are their means, and any pair of numbers is in the order of the terminations.", "The slab is bare and stoichiometric. A learned potential (PET-OMat) chose its cut.", "The remaining notes are on the crystal's structure and ground state.", "The gap in r²SCAN+rVV10 is typically 20 to 30% too narrow, by our tests."], "caution": "Some of these results are doubtful; see the notes after them.", "values": {"mean_surface_energy_J_per_m2": null, "ionisation_energy_eV": null, "electron_affinity_eV": null}, "structure": {"cell": {"a": 9.69, "b": 15.154, "c": 12.073, "beta": 105.18}, "sites": [["Ba", "4e", 0, 0.7095, 0.25], ["Ba", "8f", 0.0501, 0.122, 0.4839], ["Ba", "8f", 0.1598, 0.4242, 0.1349], ["Si", "4e", 0, 0.9251, 0.25], ["O", "8f", 0.0773, 0.0195, 0.8658], ["O", "8f", 0.1185, 0.1402, 0.7158], ["Br", "4c", 0.25, 0.25, 0], ["Br", "4e", 0, 0.2564, 0.25], ["Br", "8f", 0.134, 0.3496, 0.5507], ["Br", "8f", 0.1879, 0.4678, 0.8675]], "relaxed_in": "r²SCAN+rVV10", "starting_structure": "a calculated one from the Materials Project", "slab": {"atoms": 96, "thickness_A": 23.9, "surface_cell": {"a": 8.99, "b": 12.07, "gamma": 98.1}}}, "ground_state": {"method": "r²SCAN+rVV10", "program": "dft", "energy_above_hull_meV_per_atom": 0, "magnetic_order": "none"}, "notes_on_the_results": {"notes": ["As cut, the slab has an electric field inside, from a polar cut or from charge that passes between its sides, and it wasn't relaxed. Another termination of this face needn't have one. Such a field tilts a slab's levels, and makes its energy depend on its thickness. So its figures are unreliable, and none is given as a value."], "on_the_method": {"known_error": "None applies, since it gives no value."}}, "run_times": {"this_property": ["The learned potential PET-OMat, first guess at the structure, which DFT may not use (32 atoms): 13 s on 4 vCPUs (AMD EPYC).", "The learned potential PET-OMat, screening and relaxations of candidate slabs, 3 runs (at most 128 atoms): from 2.5 min (1 face) to 16 min (15 faces) on 16 vCPUs (Intel Xeon), summing to 22 min.", "r²SCAN+rVV10 single point, 18 runs: from 16 s (32 atoms, 24 k-points) to 12 min (32 atoms, 345 k-points) on 16 vCPUs, summing to 44 min.", "r²SCAN+rVV10 single point (192 atoms, 15 k-points, cell with vacuum): 8.2 min on 32 vCPUs (AMD EPYC).", "r²SCAN+rVV10 relaxation in a fixed cell, 6 runs (2 k-points, cell with vacuum): from 48 s (64 atoms, 8 steps) to 4.8 min (192 atoms, 7 steps) on 16 vCPUs, summing to 13 min.", "r²SCAN+rVV10 single point with band energies, 4 runs: from 11 s (32 atoms, 12 k-points, bands at 1 k-point) to 17 min (192 atoms, 4 k-points, bands at 14 k-points, cell with vacuum) on 16 vCPUs, summing to 29 min.", "r²SCAN+rVV10 single point with band energies (32 atoms, 8 k-points, bands at 1 k-point): 33 s on 4 vCPUs (Intel Xeon).", "HSE06 single point with band energies (32 atoms, 8 k-points, bands at 1 k-point): 25 s on 32 vCPUs (AMD EPYC).", "HSE06 single point, 3 runs (cell with vacuum): from 85 s (64 atoms, 2 k-points) to 2.8 min (128 atoms, 1 k-point) on 16 vCPUs (AMD EPYC), summing to 6.8 min.", "Together these used 36 vCPU-hours.", "These runs were for 5 cuts of its faces together."]}}